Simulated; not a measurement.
{"formula": "Pb2SmAl3O8", "space_group": "Pn-3m", "property": "electric field gradients and quadrupole couplings", "method": {"name": "r²SCAN", "program": "our DFT code", "known_error": "In our tests on 74 crystals, 83 quadrupole couplings of various elements lay typically 10% from the measured ones, and within 25% four times in five, though small ones can be far off."}, "notes": ["The gradients are for atoms at rest. Vzz is the tensor's principal value of largest size. A coupling is the size of eQVzz/h, for the isotope's tabulated quadrupole moment Q (Stone, IAEA, INDC(NDS)-0833, 2021). A site's number counts its element's sites in the structure's order.", "Spin–orbit coupling is left out, which can move the gradients at and beside Pb. In our tests it moved some heavy elements' by next to nothing, and Bi's in Bi₂Se₃ by over half.", "We haven't compared a gradient at Pb with measurement, so the known error doesn't cover it.", "Any hyperfine field from the 4f moments of Sm is left out.", "The remaining notes are on the crystal's structure and ground state.", "Sm is calculated as trivalent, with its 4f electrons held in the core, so their moment and levels are left out. Its PAW file is pslibrary's, regenerated with an added f projector that was set by agreement with VASP.", "Sm's empty 4f level may really lie below the conduction band, and narrow the gap.", "The gap in r²SCAN is usually too narrow, unless a real 4f level lies inside it.", "With spin–orbit coupling a gap in r²SCAN is usually too narrow, so it needn't be nearer the real one than the gap without.", "The ground state's values with spin–orbit coupling are our DFT code's without it, plus the changes that VASP finds in r²SCAN, since our DFT code can't add it with our PAW files that hold 4f electrons in the core."], "caution": "Some of these results are doubtful; see the notes after them.", "structure": {"origin_choice": 2, "cell": {"a": 9.506}, "sites": [["Pb", "8e", 0.3832, 0.3832, 0.3832], ["Sm", "4b", 0, 0, 0], ["Al", "12f", 0.5, 0.25, 0.75], ["O", "8e", 0.1404, 0.1404, 0.1404], ["O", "24k", 0.0928, 0.0928, 0.7642]], "relaxed_in": "r²SCAN", "starting_structure": "a measured one from the Crystallography Open Database"}, "values": {"sites": {"Pb": {"Vzz_1e21_V_per_m2": -43.7, "asymmetry": 0.0}, "Sm": {"Vzz_1e21_V_per_m2": null}, "Al": {"Vzz_1e21_V_per_m2": -1.74, "asymmetry": 0.49, "Vzz_axis": "along ⟨110⟩", "isotope": "27Al", "quadrupole_coupling_size_MHz": 6.17, "highest_NQR_line_MHz": 1.77}, "O1": {"Vzz_1e21_V_per_m2": -4.65, "asymmetry": 0.0, "isotope": "17O", "quadrupole_coupling_size_MHz": 2.88, "highest_NQR_line_MHz": 0.863}, "O2": {"Vzz_1e21_V_per_m2": -1.53, "asymmetry": 0.98, "isotope": "17O", "quadrupole_coupling_size_MHz": 0.944, "highest_NQR_line_MHz": 0.251}}}, "ground_state": {"method": "r²SCAN", "program": "our DFT code", "energy_above_hull_meV_per_atom": 18, "magnetic_order_without_4f_moments": "none"}, "notes_on_the_results": {"notes": ["In 10²¹ V/m², Vzz comes out as −16.8 (asymmetry 0.00) at Sm. That isn't given as a value, since the 4f electrons are frozen as a round shell, which leaves out their own gradient.", "By Löwdin's projections, Al's p orbital along the axis of Vzz holds 0.44 electrons, and the two across it 0.40 each on average. These counts move charge from anions to cations, so they compare only between sites with like neighbours, and to about 0.03 electron. In our tests an imbalance of under 0.2 electron followed the gradient poorly.", "Where the asymmetry is near 1, Vzz's sign and axis say little.", "The remaining notes are on the crystal's structure and ground state.", "The ground state's band edges weren't searched for again with spin–orbit coupling, so its gap with that may be too wide."]}, "run_times": {"this_property": ["Our DFT code, r²SCAN single point with electric field gradients (56 atoms, 54 k-points): 13 s on 16 vCPUs (AMD EPYC).", "Our DFT code, r²SCAN single point (56 atoms, 54 k-points): 24 s on 16 vCPUs (AMD EPYC).", "Together these used 9.9 vCPU-minutes."]}}